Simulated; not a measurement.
{"formula": "VP3O9", "space_group": "P2_12_12_1", "property": "electric field gradients and quadrupole couplings", "method": {"name": "r²SCAN+U (U = 1 eV on V)", "program": "dft", "known_error": "In our tests on 74 crystals, none a known magnet or with a U, 83 quadrupole couplings lay typically 10% from the measured ones, but small ones can be far off, and in four salts with nearly degenerate d orbitals Fe's Mössbauer splittings were mostly 1.6 to 3 times too large."}, "notes": ["The gradients are for atoms at rest. Vzz is the tensor's principal value of largest size. A coupling is the size of eQVzz/h, for the isotope's tabulated quadrupole moment Q (Stone, IAEA, INDC(NDS)-0833, 2021). A site's number counts its element's sites in the structure's order.", "The gradients are those of the magnetic state, whose order, uneven filling of the orbitals or slight distortion can give a site a gradient or an asymmetry that the structure's symmetry forbids. Where it makes a site's atoms differ, the largest is given. An NQR line leaves out the hyperfine field of that order, which would split it.", "The remaining notes are on the crystal's structure and ground state.", "In our tests on oxides, the gap in r²SCAN with a U missed measured ones by 0.5 eV on average, and was about as often too wide as too narrow.", "r²SCAN+U can choose the wrong magnetic order, or give one to a crystal that really has none."], "caution": "The crystal's structure or ground state is in some doubt; see the notes after the results.", "values": {"sites": {"V": {"Vzz_1e21_V_per_m2": -7.48, "asymmetry": 0.1, "Vzz_axis": "at 61° to its shortest bond (to O)", "isotope": "51V", "quadrupole_coupling_size_MHz": 9.41, "highest_NQR_line_MHz": 2.01}, "P1": {"Vzz_1e21_V_per_m2": -6.05, "asymmetry": 0.71}, "P2": {"Vzz_1e21_V_per_m2": -7.12, "asymmetry": 0.61}, "P3": {"Vzz_1e21_V_per_m2": -7.07, "asymmetry": 0.6}, "O1": {"Vzz_1e21_V_per_m2": 13.6, "asymmetry": 0.42, "isotope": "17O", "quadrupole_coupling_size_MHz": 8.41, "highest_NQR_line_MHz": 2.44}, "O2": {"Vzz_1e21_V_per_m2": 9.61, "asymmetry": 0.17, "isotope": "17O", "quadrupole_coupling_size_MHz": 5.95, "highest_NQR_line_MHz": 1.77}, "O3": {"Vzz_1e21_V_per_m2": 9.29, "asymmetry": 0.17, "isotope": "17O", "quadrupole_coupling_size_MHz": 5.75, "highest_NQR_line_MHz": 1.71}, "O4": {"Vzz_1e21_V_per_m2": 9.13, "asymmetry": 0.21, "isotope": "17O", "quadrupole_coupling_size_MHz": 5.65, "highest_NQR_line_MHz": 1.68}, "O5": {"Vzz_1e21_V_per_m2": 14.9, "asymmetry": 0.18, "isotope": "17O", "quadrupole_coupling_size_MHz": 9.24, "highest_NQR_line_MHz": 2.75}, "O6": {"Vzz_1e21_V_per_m2": 8.74, "asymmetry": 0.34, "isotope": "17O", "quadrupole_coupling_size_MHz": 5.41, "highest_NQR_line_MHz": 1.59}, "O7": {"Vzz_1e21_V_per_m2": 9.8, "asymmetry": 0.12, "isotope": "17O", "quadrupole_coupling_size_MHz": 6.06, "highest_NQR_line_MHz": 1.81}, "O8": {"Vzz_1e21_V_per_m2": 8.94, "asymmetry": 0.31, "isotope": "17O", "quadrupole_coupling_size_MHz": 5.54, "highest_NQR_line_MHz": 1.63}, "O9": {"Vzz_1e21_V_per_m2": 12.7, "asymmetry": 0.61, "isotope": "17O", "quadrupole_coupling_size_MHz": 7.86, "highest_NQR_line_MHz": 2.22}}}, "structure": {"cell": {"a": 8.414, "b": 8.397, "c": 9.086}, "sites": [["V", "4a", 0.154, 0.125, 0.1106], ["P", "4a", 0.0226, 0.3178, 0.8285], ["P", "4a", 0.1891, 0.468, 0.301], ["P", "4a", 0.1984, 0.8166, 0.9173], ["O", "4a", 0.0398, 0.7647, 0.8295], ["O", "4a", 0.0752, 0.5953, 0.3433], ["O", "4a", 0.1077, 0.1826, 0.9003], ["O", "4a", 0.1124, 0.8878, 0.586], ["O", "4a", 0.1416, 0.4522, 0.7778], ["O", "4a", 0.1538, 0.8841, 0.0623], ["O", "4a", 0.159, 0.366, 0.1693], ["O", "4a", 0.1973, 0.0841, 0.3208], ["O", "4a", 0.2228, 0.3551, 0.4413]], "relaxed_in": "r²SCAN+U (U = 1 eV on V)", "starting_structure": "a calculated one from the Alexandria database"}, "ground_state": {"method": "r²SCAN+U", "program": "dft", "energy_above_hull_meV_per_atom": 22, "magnetic_order": "ferromagnetic", "kind_of_order_is_decided_in_this_method": false}, "notes_on_the_results": {"notes": ["Among the atoms of V, Vzz lies along 4 different directions.", "By Löwdin's projections, V's d orbitals hold 3.12 electrons, and dxy + dx²−y² − (dxz + dyz)/2 − dz² is −0.60, with z along the axis of Vzz. These counts move charge from anions to cations, so they compare only between sites with like neighbours, and to about 0.03 electron. A positive imbalance makes Vzz more positive, but uneven p orbitals, which aren't counted, often outweigh it.", "The remaining notes are on the crystal's structure and ground state.", "The crystal lies 22 meV per atom above another structure of this formula, a measured one (COD 1530419) in space group Cc.", "The magnetic order is undecided, since the lowest states are too close to rank with confidence.", "The gap depends on the order: in r²SCAN+U and on the same k-points, another state, with opposed spins and no net moment, has a gap that is 0.06 eV wider.", "The electrons with a U may settle in several states, and this is the lowest that a search found in this cell."]}, "run_times": {"this_property": ["r²SCAN+U single point with electric field gradients (52 atoms, 72 k-points, spin-polarised): 2.0 min on 16 vCPUs (Intel Xeon).", "r²SCAN+U single point (52 atoms, 72 k-points, spin-polarised): 3.0 min on 16 vCPUs (Intel Xeon).", "Together these used 79 vCPU-minutes."]}}